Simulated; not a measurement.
{"series": "Guests put into the same voids of amorphous Ru₇₀Ta₃₀, in which only the guest changes", "guest": "Sn", "host": "amorphous Ru₇₀Ta₃₀", "what": "One extra Sn atom, put in turn into each cell's roomiest void and the roomiest that lies 4.5 Å or more from that, and the lowest way that was found out of the place in which it comes to rest. That can be the site of a host atom, which it has pushed away. These are single hops, often uphill or with neighbours moving too, and not a path across the film.", "method": "Plane-wave PAW DFT in our DFT code, in neutral cells at the host's own lattice, with a Gaussian smearing of 0.1 eV and no vibrational terms. r²SCAN relaxed the atoms to about 0.025 eV/Å, and ran climbing-image elastic bands to 0.06, at the one k-point (¼, ¼, ¼) and without the program's default test that a top has only one unstable direction. Its energies are single points with a search for lower electronic states, on a shifted 2×2×2 mesh, with a smooth cutoff centred on 510 eV, and are extrapolated to no smearing. PBEsol and RPBE have the same structures, scaled to the host's volume in that functional, with no relaxation or search of their own, so a very low barrier can come out negative. They start from r²SCAN's state, or for a foreign guest from V to Ni afresh, with a moment on it.", "search": "The learned potential PET-MAD-S 1.6 let the guest fall, up to six times, to any lower state that it found within 2 Å or behind a barrier under 0.3 eV. It then pulled it in up to 16 directions until it rested in a well 2 Å or more away, and relaxed up to six of those paths. r²SCAN ran up to four of the lowest. From r²SCAN's start, another learned potential then made bands to up to 32 points around the guest, and r²SCAN ran up to three of the lowest. Where r²SCAN met a lower start, both searches proposed again from there, for up to six rounds in all. r²SCAN's lowest band from the last start that moves the guest 1.8 Å or more is given, with any that ends in a well preferred.", "definitions": "The solution energy is the cell's with the guest, less the host's and that of an atom of the guest's element. Where the host relaxed to a lower state once the guest was taken out, that state is the reference (host_settled_by_eV). The barrier is the path's top over its start, and the top over the element is the sum of those two. Any settling of the glass along the path counts in its top and end. An element's reference is its crystal, relaxed in each functional: white (β) Sn. A rate is (kT/h) exp(−barrier/kT), with that prefactor assumed, for a guest that is already at the start. It ignores the hop back, and so is no rate of diffusion. Neighbours lie within 0.45 Å of the sum of the two covalent radii. Charges and volumes are Bader's, and are null where the program warned of unstable basins at or beside the guest, and for Be, whose charges proved erratic. Moments are Hirshfeld's, and in a host that is otherwise no magnet a small one on the cell alone may be an artefact. atoms_near lists those within 3.6 Å of the guest, by their x, y and z from it in Å. band is at the one k-point, and gives each image's distance of the guest from its start in Å, and its energy in eV. Of the other bands, an unfinished one was usually stopped as too high, so its top is no saddle, and one to no well ends under 0.05 eV below its top. band's_warnings are the program's own codes. estimated_change_at_a_relaxed_volume_eV comes from the pressures and the bulk modulus, and isn't included in any value.", "lab_check": "This missed its check. In 16 scored cases in glasses of metals alone, the main method's mean barrier was on average 48% from the measured activation energy of diffusion (Hahn et al., 1987; Dörner and Mehrer, 1991; Sharma et al., 1994; Faupel et al., 2003; Rigoni et al., 2024), and too low in all, where our mark was 20%. So these single hops' barriers and rates shouldn't be taken for those of long-range diffusion. Changes between guests in one glass were off by a mean of 0.18 eV, or 65% of their measured size, and 8 of the 8 over 0.3 eV had the right sign. Ag's mean barrier in CuZr was 32% over a doubtful measurement that we had set aside beforehand. No solution energy was checked.", "known_errors": "Sites differ, so in nitrides and carbides a case's mean solution energy has a standard error of about 0.24 eV (34% of its typical size), and its mean barrier one of 0.23 eV (18%). In other hosts those are 0.16 eV (26%) and 0.18 eV (16%). A missed path leaves a barrier too high, and a missed site leaves a solution energy too high and usually its barrier too low. A settling of the glass that no run exposed counts as binding, and leaves a solution energy too low. The later rounds of the search lowered the first round's top by over 0.1 eV in 161 of 791 voids. In 5% of hops the motion across the top is chiefly the host's, so the barrier of the guest's own step may differ. In 15 cases, a search twice as hard from another seed moved 90 solution energies by a mean of 0.24 eV (31% of their mean size): 22 down and 14 up by over 0.1 eV, and at worst by 2.0. It moved 88 barriers by a mean of 0.29 eV (22% of their mean size): 22 down and 24 up by over 0.1 eV, and at worst by 2.5. It moved those 15 cases' mean barriers by a mean of 0.16 eV (12% of their mean size). Going from the one k-point to the mesh moved 1309 barriers of voids and vacancies by a mean of 0.05 eV (5% of their mean size), and a 3×3×3 mesh then moved 16 voids' barriers by a mean of 0.02 eV (1% of their mean size). VASP's r²SCAN, on the same structures, differed from 23 barriers by a mean of 0.005 eV (0.5% of their mean size). The test of a top's order left 13 voids' barriers unchanged, 12 of them in metallic glasses. Three more, in trial cells of nitrides, gave no comparison, as the repeat found a lower start. No larger cell was tried.", "the_host": {"cells": "3 periodic cells with no surface, chosen from four or five for a low energy and no strong Bragg peak, though so small a cell can be partly ordered or demixed. Learned potentials quenched them from the melt (NEP89, under 1 GPa, at about 100 K/ps; PET-MAD-S 1.6 at about 60 K/ps). The learned PET-MAD-S 1.6 annealed each briefly and kept whichever of 460 or more local disturbances, swaps of unlike atoms among them, lowered it, and r²SCAN relaxed it to about zero stress. Such a glass can still settle further, and a deposited film can be more porous, less pure or crystalline.", "atoms_in_a_cell": {"Ru": 70, "Ta": 30}, "in_r²SCAN_without_spin": {"density_g_cm3": 13.65, "one_cell's_rough_bulk_modulus_GPa": 280, "states_at_the_Fermi_level_per_eV_and_atom": 0.82, "mean_Bader_charges_e": {"Ru": -0.55, "Ta": 1.28}}}, "over_the_voids": {"solution_energy_eV": {"count": 6, "r²SCAN's_range": [-0.2, 0.95], "r²SCAN's_standard_error": 0.21, "methods'_agreement_beyond_0.05_eV": {"on_each_member's_sign": {"agree": 4, "disagree": 1, "too_close_to_tell": 1}, "on_each_pair's_order": {"agree": 13, "disagree": 0, "too_close_to_tell": 2}}}, "barrier_eV": {"count": 6, "r²SCAN's_range": [1.04, 2.93], "r²SCAN's_standard_error": 0.28, "methods'_agreement_beyond_0.05_eV": {"on_each_member's_sign": {"agree": 6, "disagree": 0}, "on_each_pair's_order": {"agree": 14, "disagree": 0, "too_close_to_tell": 1}}}, "top_over_the_element_eV": {"count": 6, "r²SCAN's_range": [1.31], "r²SCAN's_standard_error": 0.28, "methods'_agreement_beyond_0.05_eV": {"on_each_member's_sign": {"agree": 6, "disagree": 0}, "on_each_pair's_order": {"agree": 15, "disagree": 0}}}}, "voids": [{"cell": 1, "took_the_site_of_a_host_atom": "Ru", "solution_energy_eV": {"r²SCAN": 0.9, "PBEsol": 1.08, "RPBE": 1.04}, "barrier_eV": {"PBEsol": 2.24, "RPBE": 1.99}, "top_over_the_element_eV": {"PBEsol": 3.32, "RPBE": 3.03}, "end_over_start_eV": {"PBEsol": 1.6, "RPBE": 1.46}, "log10_of_the_hop's_rate_per_s": {"100 °C": {"r²SCAN": -16.7, "PBEsol": -17.3, "RPBE": -14.0, "spread": 3.3}, "400 °C": {"r²SCAN": -3.3, "PBEsol": -3.6, "RPBE": -1.7, "spread": 1.9}}, "in_r²SCAN": {"start's_distance_from_the_void_Å": 2.5, "at_the_start": {"neighbours": {"Ru": {"count": 9, "shortest_Å": 2.55, "mean_Å": 2.74}, "Ta": {"count": 3, "shortest_Å": 2.94, "mean_Å": 3.01}}, "charge_e": 0.35, "volume_Å³": 15.1, "moment_μB": 0.0}, "host_atoms_displaced_over_1_Å_at_the_start": {"Ru": 5, "Ta": 1}, "rise_in_the_cell's_pressure_on_insertion_GPa": 3.78, "estimated_change_at_a_relaxed_volume_eV": {"solution_energy": -0.25, "barrier": -0.13}, "at_the_top": {"neighbours": {"Ru": {"count": 8, "shortest_Å": 2.48, "mean_Å": 2.74}, "Ta": {"count": 4, "shortest_Å": 2.83, "mean_Å": 3.13}}, "charge_e": 0.33, "volume_Å³": 15.6, "moment_μB": 0.0, "atoms_near": "Ru -2.40 0.22 0.59; Ru 1.85 1.59 0.70; Ru 0.31 -2.52 -0.38; Ru -0.57 -1.35 2.24; Ru 2.35 -0.47 -1.27; Ta 0.14 2.25 -1.71; Ru 2.20 -0.96 1.54; Ru -0.71 2.52 1.20; Ta 0.29 -0.87 -2.77; Ru -1.99 0.50 -2.43; Ta 0.44 0.86 3.20; Ru -2.05 -1.98 -1.79; Ta -2.51 -2.20 0.73"}, "moving_most_across_the_top": "Ru, 2.5 Å from the guest", "at_the_end": {"neighbours": {"Ru": {"count": 9, "shortest_Å": 2.62, "mean_Å": 2.86}, "Ta": {"count": 3, "shortest_Å": 2.82, "mean_Å": 2.9}}, "charge_e": 0.3, "volume_Å³": 16.3, "moment_μB": 0.0}, "jump_Å": 2.91, "neighbours_left_behind": 7, "other_atoms_that_moved_over_1_Å": ["Ru 2.6", "Ru 2.3", "Ta 1.9", "Ta 1.3"], "band": [[0.0, 0.0], [0.4, 1.18], [1.2, 1.69], [1.8, 2.21], [2.3, 2.32], [2.8, 1.66], [2.9, 1.69]], "band's_warnings": ["neb_end_point"], "other_bands'_tops_eV": ["2.66", "2.82", "3.12 (unfinished)", "3.13 (unfinished)"], "moved_with_spin": false, "rise_in_the_cell's_pressure_from_start_to_top_GPa": 0.92}}, {"cell": 1, "took_the_site_of_a_host_atom": "Ru", "solution_energy_eV": {"r²SCAN": 0.95, "PBEsol": 0.98, "RPBE": 0.96}, "barrier_eV": {"r²SCAN": 1.04, "PBEsol": 1.2, "RPBE": 1.03}, "top_over_the_element_eV": {"r²SCAN": 1.99, "RPBE": 2.0}, "end_over_start_eV": {"r²SCAN": -0.34, "PBEsol": -0.28, "RPBE": -0.28}, "log10_of_the_hop's_rate_per_s": {"100 °C": {"r²SCAN": -1.1, "PBEsol": -3.4, "RPBE": -1.1, "spread": 2.3}, "400 °C": {"r²SCAN": 5.4, "PBEsol": 4.1, "RPBE": 5.4, "spread": 1.3}}, "in_r²SCAN": {"start's_distance_from_the_void_Å": 3.7, "at_the_start": {"neighbours": {"Ru": {"count": 7, "shortest_Å": 2.55, "mean_Å": 2.8}, "Ta": {"count": 6, "shortest_Å": 2.86, "mean_Å": 3.19}}, "charge_e": 0.38, "volume_Å³": 16.7, "moment_μB": 0.0}, "host_atoms_displaced_over_1_Å_at_the_start": {"Ru": 3, "Ta": 1}, "rise_in_the_cell's_pressure_on_insertion_GPa": 3.97, "estimated_change_at_a_relaxed_volume_eV": {"solution_energy": -0.27, "barrier": -0.06}, "at_the_top": {"neighbours": {"Ru": {"count": 7, "shortest_Å": 2.5, "mean_Å": 2.71}, "Ta": {"count": 4, "shortest_Å": 2.7, "mean_Å": 2.95}}, "charge_e": 0.15, "volume_Å³": 16.0, "moment_μB": 0.0, "atoms_near": "Ru -1.40 0.12 -2.07; Ru 1.87 -0.50 -1.75; Ru -2.37 0.58 0.97; Ru 1.06 -2.07 1.23; Ru 2.39 0.76 0.92; Ta 0.53 0.21 2.64; Ta -1.09 2.64 -0.29; Ru 1.51 2.11 -1.26; Ta -0.19 -2.60 -1.32; Ru -1.49 -2.37 1.20; Ta -2.94 -1.39 -0.69; Ru 0.69 3.06 1.47"}, "moving_most_across_the_top": "Ta, 2.7 Å from the guest", "at_the_end": {"neighbours": {"Ru": {"count": 10, "shortest_Å": 2.57, "mean_Å": 2.82}, "Ta": {"count": 2, "shortest_Å": 2.94, "mean_Å": 2.97}}, "charge_e": 0.37, "volume_Å³": 16.0, "moment_μB": 0.0}, "jump_Å": 2.77, "neighbours_left_behind": 9, "other_atoms_that_moved_over_1_Å": ["Ta 2.9", "Ru 2.7"], "band": [[0.0, 0.0], [0.3, 0.1], [1.0, 1.05], [1.2, 0.8], [1.5, 0.65], [1.6, 0.77], [1.9, 0.67], [2.7, 0.16], [2.7, -0.22], [2.8, -0.43], [2.8, -0.25]], "band's_warnings": ["neb_end_point"], "other_bands'_tops_eV": ["1.27 (unfinished)", "3.14 (unfinished)", "3.86 (unfinished)"], "moved_with_spin": false, "rise_in_the_cell's_pressure_from_start_to_top_GPa": 0.43}}, {"cell": 2, "solution_energy_eV": {"r²SCAN": 0.31, "PBEsol": 0.21, "RPBE": 0.39}, "barrier_eV": {"r²SCAN": 1.6, "PBEsol": 1.74, "RPBE": 1.52}, "top_over_the_element_eV": {"r²SCAN": 1.91, "PBEsol": 1.94, "RPBE": 1.91}, "end_over_start_eV": {"r²SCAN": 1.05, "PBEsol": 1.13, "RPBE": 1.01}, "log10_of_the_hop's_rate_per_s": {"100 °C": {"r²SCAN": -8.7, "PBEsol": -10.6, "RPBE": -7.6, "spread": 3.0}, "400 °C": {"r²SCAN": 1.2, "PBEsol": 0.1, "RPBE": 1.8, "spread": 1.7}}, "in_r²SCAN": {"start's_distance_from_the_void_Å": 0.6, "at_the_start": {"neighbours": {"Ru": {"count": 6, "shortest_Å": 2.55, "mean_Å": 2.77}, "Ta": {"count": 5, "shortest_Å": 2.69, "mean_Å": 2.86}}, "charge_e": -0.11, "volume_Å³": 17.0, "moment_μB": 0.0, "atoms_near": "Ru -1.70 0.63 -1.80; Ru -2.45 0.47 0.92; Ru 0.39 2.63 0.05; Ta 2.03 0.07 1.76; Ru 0.69 -1.39 -2.23; Ru 0.87 -2.61 0.39; Ta -1.35 -2.31 -0.86; Ta 2.21 1.26 -1.26; Ta -0.88 -1.62 2.17; Ta -0.56 1.96 2.37; Ru 2.91 -1.31 -0.61"}, "host_atoms_displaced_over_1_Å_at_the_start": {"Ru": 1}, "rise_in_the_cell's_pressure_on_insertion_GPa": 3.46, "estimated_change_at_a_relaxed_volume_eV": {"solution_energy": -0.21, "barrier": -0.16}, "at_the_top": {"neighbours": {"Ru": {"count": 5, "shortest_Å": 2.56, "mean_Å": 2.63}, "Ta": {"count": 5, "shortest_Å": 2.79, "mean_Å": 2.97}}, "charge_e": 0.05, "volume_Å³": 17.3, "moment_μB": 0.0}, "moving_most_across_the_top": "the guest", "at_the_end": {"neighbours": {"Ru": {"count": 7, "shortest_Å": 2.6, "mean_Å": 2.81}, "Ta": {"count": 5, "shortest_Å": 2.87, "mean_Å": 2.9}}, "charge_e": 0.17, "volume_Å³": 16.5, "moment_μB": 0.0}, "jump_Å": 2.3, "neighbours_left_behind": 5, "other_atoms_that_moved_over_1_Å": ["Ta 2.3", "Ru 1.9"], "band": [[0.0, 0.0], [0.4, 0.46], [0.6, 0.79], [1.1, 1.42], [1.9, 1.51], [2.2, 1.06], [2.3, 0.9], [2.3, 1.36], [2.3, 1.38], [2.3, 1.12], [2.3, 1.02]], "band's_warnings": ["neb_end_point"], "other_bands'_tops_eV": ["1.61", "2.10", "1.92 (unfinished)", "2.34 (unfinished)", "3.10 (unfinished)"], "moved_with_spin": false, "rise_in_the_cell's_pressure_from_start_to_top_GPa": 1.18}}, {"cell": 2, "took_the_site_of_a_host_atom": "Ru", "solution_energy_eV": {"r²SCAN": -0.2, "PBEsol": -0.31, "RPBE": -0.11}, "barrier_eV": {"r²SCAN": 2.93, "PBEsol": 3.03, "RPBE": 2.77}, "top_over_the_element_eV": {"r²SCAN": 2.73, "PBEsol": 2.72, "RPBE": 2.66}, "end_over_start_eV": {"r²SCAN": 2.46, "PBEsol": 2.66, "RPBE": 2.37}, "log10_of_the_hop's_rate_per_s": {"100 °C": {"r²SCAN": -26.7, "PBEsol": -28.1, "RPBE": -24.5, "spread": 3.6}, "400 °C": {"r²SCAN": -8.8, "PBEsol": -9.6, "RPBE": -7.6, "spread": 2.0}}, "in_r²SCAN": {"start's_distance_from_the_void_Å": 1.6, "at_the_start": {"neighbours": {"Ru": {"count": 9, "shortest_Å": 2.6, "mean_Å": 2.82}, "Ta": {"count": 3, "shortest_Å": 2.93, "mean_Å": 3.01}}, "charge_e": 0.35, "volume_Å³": 16.3, "moment_μB": 0.0}, "host_atoms_displaced_over_1_Å_at_the_start": {"Ru": 2}, "rise_in_the_cell's_pressure_on_insertion_GPa": 3.1, "estimated_change_at_a_relaxed_volume_eV": {"solution_energy": -0.17, "barrier": -0.15}, "at_the_top": {"neighbours": {"Ru": {"count": 9, "shortest_Å": 2.61, "mean_Å": 2.84}, "Ta": {"count": 4, "shortest_Å": 2.99, "mean_Å": 3.17}}, "charge_e": 0.36, "volume_Å³": 16.6, "moment_μB": 0.0}, "moving_most_across_the_top": "Ta, 3.0 Å from the guest", "at_the_end": {"neighbours": {"Ru": {"count": 8, "shortest_Å": 2.62, "mean_Å": 2.77}, "Ta": {"count": 4, "shortest_Å": 3.01, "mean_Å": 3.18}}, "charge_e": 0.43, "volume_Å³": 16.5, "moment_μB": 0.0}, "jump_Å": 2.69, "neighbours_left_behind": 7, "other_atoms_that_moved_over_1_Å": ["Ta 2.7", "Ru 2.6"], "band": [[0.0, 0.0], [0.1, 0.46], [0.6, 1.38], [1.2, 2.16], [1.7, 2.59], [2.0, 2.76], [2.3, 2.86], [2.4, 2.91], [2.5, 2.8], [2.6, 2.6], [2.7, 2.4]], "other_bands'_tops_eV": ["3.10 (unfinished)", "3.99 (unfinished)", "4.12 (unfinished)", "4.40 (unfinished)", "5.59 (unfinished)"], "moved_with_spin": false, "rise_in_the_cell's_pressure_from_start_to_top_GPa": 1.21}}, {"cell": 3, "solution_energy_eV": {"PBEsol": -0.08}, "barrier_eV": {"PBEsol": 1.6, "RPBE": 1.37}, "top_over_the_element_eV": {"PBEsol": 1.52, "RPBE": 1.54}, "end_over_start_eV": {"PBEsol": 0.87, "RPBE": 0.75}, "log10_of_the_hop's_rate_per_s": {"100 °C": {"r²SCAN": -6.1, "PBEsol": -8.7, "RPBE": -5.6, "spread": 3.1}, "400 °C": {"r²SCAN": 2.6, "PBEsol": 1.2, "RPBE": 2.9, "spread": 1.7}}, "in_r²SCAN": {"start's_distance_from_the_void_Å": 3.2, "at_the_start": {"neighbours": {"Ru": {"count": 8, "shortest_Å": 2.56, "mean_Å": 2.77}, "Ta": {"count": 4, "shortest_Å": 3.06, "mean_Å": 3.22}}, "charge_e": 0.44, "volume_Å³": 16.4, "moment_μB": 0.0, "atoms_near": "Ru -1.26 -0.11 2.23; Ru 2.04 -0.53 -1.64; Ru 1.64 1.90 -0.96; Ru -1.22 1.84 -1.55; Ru -2.07 -1.23 -1.26; Ru 1.96 -1.79 0.59; Ru 0.71 1.64 2.36; Ta 0.17 -2.35 -1.95; Ru -0.31 -2.41 1.95; Ta -0.91 3.00 0.70; Ta -3.08 0.88 0.46; Ta 3.05 0.98 1.05; Ru 1.57 -0.74 2.93"}, "host_atoms_displaced_over_1_Å_at_the_start": {"Ru": 9, "Ta": 3}, "rise_in_the_cell's_pressure_on_insertion_GPa": 3.54, "estimated_change_at_a_relaxed_volume_eV": {"solution_energy": -0.23, "barrier": -0.04}, "at_the_top": {"neighbours": {"Ru": {"count": 9, "shortest_Å": 2.49, "mean_Å": 2.73}, "Ta": {"count": 1, "shortest_Å": 2.95, "mean_Å": 2.95}}, "charge_e": 0.45, "volume_Å³": 15.4, "moment_μB": 0.0}, "moving_most_across_the_top": "Ta, 2.9 Å from the guest", "at_the_end": {"neighbours": {"Ru": {"count": 9, "shortest_Å": 2.63, "mean_Å": 2.84}, "Ta": {"count": 3, "shortest_Å": 2.95, "mean_Å": 3.09}}, "charge_e": 0.33, "volume_Å³": 17.1, "moment_μB": 0.0}, "jump_Å": 3.08, "neighbours_left_behind": 8, "other_atoms_that_moved_over_1_Å": ["Ta 3.0", "Ru 2.9", "Ru 1.2", "Ta 1.0"], "band": [[0.0, 0.0], [0.2, 0.31], [0.5, 0.55], [1.0, 0.72], [1.6, 1.07], [2.0, 1.33], [2.4, 1.13], [2.7, 1.2], [2.7, 1.12], [2.9, 0.88], [3.1, 0.67]], "other_bands'_tops_eV": ["2.21 (unfinished)", "5.30 (unfinished)"], "moved_with_spin": false, "rise_in_the_cell's_pressure_from_start_to_top_GPa": 0.32}}, {"cell": 3, "solution_energy_eV": {"r²SCAN": -0.18, "PBEsol": -0.27, "RPBE": -0.03}, "barrier_eV": {"r²SCAN": 1.49, "RPBE": 1.38}, "top_over_the_element_eV": {"r²SCAN": 1.31, "PBEsol": 1.38, "RPBE": 1.35}, "end_over_start_eV": {"r²SCAN": 0.79, "PBEsol": 0.99, "RPBE": 0.8}, "log10_of_the_hop's_rate_per_s": {"100 °C": {"r²SCAN": -7.2, "PBEsol": -9.4, "RPBE": -5.8, "spread": 3.6}, "400 °C": {"r²SCAN": 2.0, "PBEsol": 0.8, "RPBE": 2.8, "spread": 2.0}}, "host_settled_by_eV": {"r²SCAN": 0.26}, "in_r²SCAN": {"start's_distance_from_the_void_Å": 0.8, "at_the_start": {"neighbours": {"Ru": {"count": 5, "shortest_Å": 2.58, "mean_Å": 2.63}, "Ta": {"count": 4, "shortest_Å": 2.73, "mean_Å": 2.86}}, "charge_e": 0.08, "volume_Å³": 16.6, "moment_μB": 0.0}, "host_atoms_displaced_over_1_Å_at_the_start": {"Ru": 6}, "rise_in_the_cell's_pressure_on_insertion_GPa": 2.95, "estimated_change_at_a_relaxed_volume_eV": {"solution_energy": -0.15, "barrier": -0.13}, "at_the_top": {"neighbours": {"Ru": {"count": 6, "shortest_Å": 2.54, "mean_Å": 2.81}, "Ta": {"count": 4, "shortest_Å": 2.75, "mean_Å": 2.92}}, "charge_e": 0.07, "volume_Å³": 18.0, "moment_μB": 0.0}, "moving_most_across_the_top": "Ta, 2.8 Å from the guest", "at_the_end": {"neighbours": {"Ru": {"count": 6, "shortest_Å": 2.57, "mean_Å": 2.67}, "Ta": {"count": 4, "shortest_Å": 2.79, "mean_Å": 3.1}}, "charge_e": 0.16, "volume_Å³": 17.6, "moment_μB": 0.0}, "jump_Å": 3.12, "neighbours_left_behind": 6, "other_atoms_that_moved_over_1_Å": ["Ta 1.5", "Ta 1.0"], "band": [[0.0, 0.0], [0.2, 0.27], [0.2, 0.44], [0.5, 0.69], [1.0, 1.2], [1.4, 1.43], [1.7, 1.45], [2.0, 1.37], [2.4, 1.23], [3.0, 0.98], [3.1, 0.81]], "other_bands'_tops_eV": ["1.52", "1.72 (unfinished)", "1.83 (unfinished)", "2.01 (unfinished)"], "moved_with_spin": false, "rise_in_the_cell's_pressure_from_start_to_top_GPa": 1.06}}], "run_times": ["a search for paths on the learned potential PET-MAD-S 1.6 (101 atoms): 4,926 s on 16 vCPUs (AMD EPYC).", "r²SCAN relaxations and elastic bands in our DFT code, for a guest in a void, 14 runs (101 atoms): 55 to 151 s each on one H100.", "searches for saddles and their ends with a learned potential, and not DFT, 7 runs (101 atoms): 80 to 173 s each on one shared H100.", "a search for paths on the learned potential PET-MAD-S 1.6 (101 atoms): 1,679 s on 4 vCPUs (Intel Xeon).", "searches for lower electronic states, and single points in r²SCAN, PBEsol and RPBE, in our DFT code, 8 runs (100 to 101 atoms): 56 to 170 s each on one H100.", "r²SCAN relaxation of an element's crystal in our DFT code (2 atoms): 33 s on 8 vCPUs (AMD EPYC).", "PBEsol relaxation of an element's crystal in our DFT code (2 atoms): 26 s on 8 vCPUs (AMD EPYC).", "RPBE relaxation of an element's crystal in our DFT code (2 atoms): 28 s on 8 vCPUs (AMD EPYC).", "searches for lower electronic states, and single points in r²SCAN, PBEsol and RPBE, in our DFT code, 2 runs (100 atoms): 44 to 48 s each on one H200."]}